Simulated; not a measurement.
{"formula": "RbSb", "space_group": "P2_12_12_1", "property": "relaxed structure and ground state", "method": {"name": "LDA", "program": "dft", "in_general": "The crystal is relaxed with density functional theory in a plane-wave PAW code, using LDA, the local density approximation, with spin. DFT starts from a learned potential's guess (PET-MAD or PET-OMat) where that lies near the starting structure, and from the starting structure too where the guess goes far. A few collinear magnetic orders are tried wherever a moment survives, and the relaxation keeps the starting symmetry unless such an order lowers it. All this is at 0 K, for perfectly ordered crystals, without zero-point energy, spin–orbit coupling, a Hubbard U or long-range dispersion forces.", "caveats": ["Its PAW files were made for PBE, and in tests two programs' LDA formation energies typically differed by 0.01 eV per atom, and by 0.02 in oxides."]}, "structure": {"cell": {"a": 7.056, "b": 7.132, "c": 12.455}, "sites": [["Rb", "4a", 0.0916, 0.0992, 0.4187], ["Rb", "4a", 0.1753, 0.3357, 0.7849], ["Sb", "4a", 0.0907, 0.551, 0.5338], ["Sb", "4a", 0.1755, 0.1678, 0.1239]], "relaxed_in": "LDA", "starting_structure": "a measured one from the Crystallography Open Database", "before_relaxation": {"space_group": "P2_12_12_1", "cell": {"a": 7.197, "b": 7.315, "c": 12.815}, "sites": [["Rb", "4a", 0.0926, 0.1028, 0.4169], ["Rb", "4a", 0.1744, 0.3443, 0.7866], ["Sb", "4a", 0.0897, 0.5551, 0.5341], ["Sb", "4a", 0.174, 0.1701, 0.1194]]}}, "values": {"volume_Å3_per_atom": 39.17, "density_g_per_cm3": 4.39, "formation_energy_eV_per_atom": -0.454, "band_gap_eV": 0.56, "least_direct_gap_eV": 0.56, "magnetic_order": "none"}, "measured": ["Measured at an unlisted temperature: a = 7.197 Å, b = 7.315 Å and c = 12.815 Å (Zeitschrift für Naturforschung B 34, 1678, 1979; COD 7221396). The relaxed volume is 7.1% smaller. In the measured cell, the relaxed fractional coordinates put every atom within 0.07 Å of its measured place."], "notes_on_the_results": {"notes": ["Relaxed RbSb: space group P2_12_12_1, 16 atoms in the primitive cell, 39.17 Å³ per atom, 4.39 g/cm³", "Neighbours: Rb1 has 6 Sb at 3.53 to 3.75 Å and 2 Rb at 3.89 and 3.91 Å [1 more Sb at 4.16 Å]. Rb2 has 8 Sb (5 at 3.53 to 3.71 and 3 at 4.20 to 4.39 Å) and 6 Rb (2 at 3.89 to 3.91 and 4 at 4.43 to 4.66 Å). Sb1 has 2 Sb at 2.83 and 2.84 Å (117° apart) and 6 Rb at 3.53 to 3.74 Å [1 more Rb at 4.16 Å]. Sb2 has 2 Sb at 2.83 and 2.84 Å (109° apart) and 7 Rb (5 at 3.59 to 3.75 and 2 at 4.20 to 4.25 Å) [2 more Rb at 4.39 to 4.50 Å].", "Formation energy: −0.454 eV per atom, from bcc Rb (space group Im-3m) and rhombohedral Sb (space group R-3m).", "Magnetism: no moments survive from a start with parallel spins.", "Band gap (LDA): 0.56 eV, direct, at Γ."]}, "run_times": {"this_calculation": ["LDA single point (16 atoms, 18 k-points, spin-polarised): 62 s on 4 vCPUs (Intel Xeon).", "LDA relaxation, 2 runs (16 atoms): 13 s (64 k-points, 2 steps) and 15 s (36 k-points, 7 steps) on 16 vCPUs.", "LDA single point with band energies (16 atoms, 36 k-points, bands at 70 k-points): 24 s on 16 vCPUs (AMD EPYC).", "LDA single point with band energies (16 atoms, 36 k-points, bands at 4 k-points): 26 s on 4 vCPUs (Intel Xeon).", "Together these used 20 vCPU-minutes."]}}